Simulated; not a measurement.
{"formula": "C13H9ClF5N", "space_group": "Pc", "property": "refractive index and optical absorption", "method": {"name": "r²SCAN+rVV10 by independent particles, moved to HSE06's gap, without excitons, local fields, phonons or spin–orbit coupling", "program": "dft", "known_error": "In our tests on three crystals of molecules or rare-gas atoms the refractive index was 6 to 9% too high, partly because their relaxed cells are denser than the measured ones."}, "notes": ["Local fields, which are strong in a molecule or a molecular ion, would lower the index most along its bonds, and can halve the birefringence.", "The onsets rest on HSE06's gap, which is too narrow in such crystals, and leave out excitons, which lower a real edge and so take back much of that error, or reverse it. In our two tests, that gap lay 0.3 and 0.4 eV above the measured edge of absorption.", "The remaining notes are on the crystal's structure and ground state.", "In a crystal of molecules, the gap in r²SCAN+rVV10 was typically 35 to 45% narrower than by G₀W₀ in our tests."], "structure": {"cell": {"a": 11.468, "b": 7.446, "c": 7.578, "beta": 101.92}, "sites": [["C", "2a", 0, 0.1225, 0], ["C", "2a", -0.0108, 0.3296, 0.2411], ["C", "2a", 0.0535, 0.2078, 0.1596], ["C", "2a", 0.2415, 0.2666, 0.7667], ["C", "2a", 0.2904, 0.3682, 0.917], ["C", "2a", 0.3139, 0.151, 0.6944], ["C", "2a", 0.4105, 0.3525, 0.9946], ["C", "2a", 0.4332, 0.1368, 0.775], ["C", "2a", 0.485, 0.2368, 0.9255], ["C", "2a", 0.613, 0.2092, 0.0128], ["C", "2a", 0.8198, 0.2821, 1.0023], ["C", "2a", 0.882, 0.1591, 0.9196], ["C", "2a", 0.8715, 0.367, 0.1622], ["H", "2a", 0.0495, 0.0267, 0.9371], ["H", "2a", 0.0298, 0.3957, 0.3658], ["H", "2a", 0.1458, 0.1792, 0.2209], ["H", "2a", 0.6298, 0.2474, 0.1548], ["H", "2a", 0.6379, 0.0688, 1.0019], ["H", "2a", 0.6773, 0.2975, 0.784], ["H", "2a", 0.6778, 0.4575, 0.9443], ["H", "2a", 0.8396, 0.0945, 0.7944], ["H", "2a", 0.8204, 0.4621, 0.2231], ["N", "2a", 0.6949, 0.32, 0.9243], ["Cl", "2a", 0.657, 0.2846, 0.5079], ["F", "2a", 0.1267, 0.2811, 0.6913], ["F", "2a", 0.2214, 0.4814, 0.986], ["F", "2a", 0.268, 0.0537, 0.5483], ["F", "2a", 0.4527, 0.4494, 0.1416], ["F", "2a", 0.4995, 0.0196, 0.7069]], "relaxed_in": "r²SCAN+rVV10", "starting_structure": "a measured one from the Crystallography Open Database"}, "values": {"refractive_index_at_long_wavelengths": 1.67, "electronic_permittivity": 2.79, "refractive_index_at_589_nm": 1.7, "refractive_index_at_589_nm_by_polarisation": {"along b": 1.63, "at 21° from c": 1.66, "at 33° from a": 1.81}, "birefringence_at_long_wavelengths": 0.164, "birefringence_at_589_nm": 0.182, "abbe_number": 29, "onset_of_direct_absorption_at_1_per_μm_eV": 5.43, "onset_above_band_gap_eV": 0.13, "onset_of_direct_absorption_at_10_per_μm_eV": 5.49, "direct_absorption_at_589_nm_per_μm": 0, "efficiency_of_an_ideal_solar_cell_0.5_μm_thick_by_direct_absorption_percent": 0.0}, "ground_state": {"method": "r²SCAN+rVV10", "program": "dft", "energy_above_hull_meV_per_atom": 315, "magnetic_order": "none"}, "notes_on_the_results": {"notes": ["Every transition is moved up by 0.99 eV, which makes the least direct gap 5.33 eV, as in HSE06. The band gap in HSE06 is 5.30 eV, and without phonons nothing is absorbed between the two.", "The transition across r²SCAN+rVV10's least direct gap, at Γ, is forbidden or nearly so: its Kane energy 2|p|²/m is under 0.01 eV. The first transition at that point whose mean Kane energy is 1 eV or more lies 0.52 eV higher.", "The polarisations' onsets lie close together: their spread, from where one reaches 1 per μm to where all do, is 0.05 eV.", "Up to 12 eV, the mean ε₂, smoothed by 0.1 eV, has a peak of 6.6 at 6.3 eV."]}, "run_times": {"this_property": ["HSE06 single point with band energies (58 atoms, 12 k-points, bands at 8 k-points): 59 s on 16 vCPUs (Intel Xeon).", "r²SCAN+rVV10 single point with independent-particle optics (58 atoms, 24 k-points, 256 bands, k·p interpolation between the k-points): 31 s on 16 vCPUs (AMD EPYC).", "r²SCAN+rVV10 single point with independent-particle optics (58 atoms, 24 k-points, 1 k-point for the optics, 91 empty bands): 45 s on 16 vCPUs (Intel Xeon).", "Together these used 36 vCPU-minutes."]}}